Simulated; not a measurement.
{"formula": "KZn4(BO3)3", "space_group": "P2/c", "property": "relaxed structure and ground state", "method": {"name": "PBEsol", "program": "dft", "in_general": "The crystal is relaxed with density functional theory in a plane-wave PAW code, using PBEsol, a GGA functional, with spin. DFT starts from a learned potential's guess (PET-MAD or PET-OMat) where that lies near the starting structure, and from the starting structure too where the guess goes far. A few collinear magnetic orders are tried wherever a moment survives, and the relaxation keeps the starting symmetry unless such an order lowers it. All this is at 0 K, for perfectly ordered crystals, without zero-point energy, spin–orbit coupling, a Hubbard U or long-range dispersion forces."}, "structure": {"cell": {"a": 6.928, "b": 4.992, "c": 12.535, "beta": 93.52}, "sites": [["K", "2e", 0, 0.1913, 0.25], ["Zn", "4g", 0.2097, 0.3405, 0.5584], ["Zn", "4g", 0.4876, 0.1469, 0.1229], ["B", "2f", 0.5, 0.6503, 0.25], ["B", "4g", 0.1842, 0.1446, 0.9508], ["O", "2f", 0.5, 0.3732, 0.25], ["O", "4g", 0.0313, 0.2376, 0.8901], ["O", "4g", 0.2588, 0.113, 0.4323], ["O", "4g", 0.2738, 0.291, 0.0343], ["O", "4g", 0.4098, 0.2119, 0.6659]], "relaxed_in": "PBEsol", "starting_structure": "a measured one from the Crystallography Open Database", "before_relaxation": {"space_group": "P2/c", "cell": {"a": 6.882, "b": 4.994, "c": 12.575, "beta": 92.95}, "sites": [["K", "2e", 0, 0.2044, 0.25], ["Zn", "4g", 0.2083, 0.3351, 0.5602], ["Zn", "4g", 0.4894, 0.1532, 0.1239], ["B", "2f", 0.5, 0.6592, 0.25], ["B", "4g", 0.1901, 0.1554, 0.9513], ["O", "2f", 0.5, 0.3815, 0.25], ["O", "4g", 0.0417, 0.2567, 0.8897], ["O", "4g", 0.2575, 0.1056, 0.4347], ["O", "4g", 0.2755, 0.2961, 0.035], ["O", "4g", 0.4067, 0.204, 0.668]]}}, "values": {"volume_Å3_per_atom": 12.73, "density_g_per_cm3": 3.66, "formation_energy_eV_per_atom": -1.981, "band_gap_eV": 2.91, "least_direct_gap_eV": 2.93, "magnetic_order": "none"}, "measured": ["Measured at an unlisted temperature: a = 6.882 Å, b = 4.994 Å, c = 12.575 Å and β = 92.95° (Chen et al., Solid State Sciences, 2004; COD 1510922). The relaxed volume is 0.2% larger. In the measured cell, the relaxed fractional coordinates put every atom within 0.12 Å of its measured place."], "notes_on_the_results": {"notes": ["Relaxed KZn₄(BO₃)₃: space group P2/c, 34 atoms in the primitive cell, 12.73 Å³ per atom, 3.66 g/cm³", "Neighbours: K has 12 O (4 at 2.77 to 2.84 and 8 at 3.35 to 3.69 Å) [2 more O at 4.29 Å]. Zn1 and Zn2 have 4 O at 1.90 to 1.99 Å [ZnO₄ tetrahedron, angles 102 to 122°]. B1 and B2 have 3 O at 1.35 to 1.41 Å. O1 has 1 B at 1.38 Å, 2 Zn at 1.95 Å and 2 K at 3.58 Å. O2 has 1 B at 1.35 Å, 1 Zn at 1.90 Å (B–O–Zn 125°) and 2 K at 2.77 and 3.35 Å. O3 has 1 B at 1.41 Å, 2 Zn at 1.94 and 1.99 Å and 1 K at 2.84 Å. O4 has 1 B at 1.39 Å, 2 Zn at 1.92 and 1.94 Å and 1 K at 3.43 Å. O5 has 1 B at 1.38 Å and 2 Zn at 1.96 and 1.98 Å. The shortest Zn–Zn distance is 3.18 Å, K–B 3.22 Å and K–Zn 3.71 Å.", "Formation energy: −1.981 eV per atom, from bcc K (space group Im-3m), hcp Zn (space group P6_3/mmc), α-rhombohedral B (space group R-3m) and O₂ molecules.", "Magnetism: no moments survive from a start with parallel spins.", "Band gap (PBEsol): 2.91 eV, indirect, from the zone-boundary point k = (0.5, 0.5, 0) to Γ. The least direct gap is 2.93 eV, at Γ. Here k is in the reciprocal axes of the conventional cell."]}, "run_times": {"this_calculation": ["The learned potential PET-MAD, first guess at the structure, which DFT may not use (34 atoms): 19 s on 4 vCPUs (Intel Xeon).", "PBEsol single point (34 atoms, 24 k-points, spin-polarised): 18 s on 4 vCPUs (AMD EPYC).", "PBEsol single point (34 atoms, 96 k-points): 8 s on 16 vCPUs (AMD EPYC).", "PBEsol relaxation (34 atoms, 24 k-points, 6 steps): 7 s on 16 vCPUs (AMD EPYC).", "PBEsol single point with band energies (34 atoms, 24 k-points, bands at 77 k-points): 10 s on 16 vCPUs (AMD EPYC).", "PBEsol single point with band energies (34 atoms, 24 k-points, bands at 15 k-points): 11 s on 4 vCPUs (AMD EPYC).", "Together these used 9.9 vCPU-minutes."]}}